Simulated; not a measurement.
{"formula": "LiCl5", "space_group": "Cm", "property": "orbital make-up of the electronic states", "method": {"name": "r²SCAN+rVV10, with Löwdin's projections of the states", "program": "our DFT code", "known_error": "In our tests on 61 crystals, our DFT code and VASP agreed within 0.05 eV on a centre and 1 point on a share nine times in ten, but another choice of orbitals often changes a share by 10 to 60% of itself, and typically moves a centre by 0.1 eV, or by 0.3 for an early metal's d and 0.7 for a metal's p."}, "notes": ["Our DFT code projects the states on free atoms' orbitals, made orthogonal by Löwdin's method, and our own script averages over energy, so counts and shares are approximate.", "A shell's centre is the mean energy of the middle 80% of its filled states, over all its element's atoms, and its marks are the means around their 10% and 90% points. Its count includes its share of the bonds, so a formally empty shell has one too.", "Energies are from the valence-band top, and states are counted down to −17 eV. A shell may have gaps between its marks, so its centre is a mean and needn't be a level. Weight in a distant band can pull a mark far out, and the centre too.", "The shares of the highest filled and the lowest empty state are means over any states that are degenerate with them. Those within 0.3 eV can differ, since a flatter band nearby can outweigh that state.", "The rest of the states lies in shells that aren't named, such as most elements' outer s, or in no orbital, as between the atoms. Most metals' empty p shells aren't projected on, so their neighbours' counts and shares take in part of that weight.", "The remaining notes are on the crystal's structure and ground state.", "The gap of a halide in r²SCAN+rVV10 is typically 25 to 35% too narrow, by our tests."], "caution": "The crystal's structure or ground state is in some doubt; see the notes after the results.", "values": {"filled_shells": {"Cl 3p": {"electrons_per_atom": 5.1, "centre_eV": -2.48, "lower_mark_eV": -5.3, "upper_mark_eV": -0.5}}, "shares_within_0.3_eV_of_the_valence_band_top_percent": {"Cl 3p": 100}, "shares_within_0.3_eV_of_the_conduction_band_bottom_percent": {"Cl 3p": 91, "the rest": 9}, "shares_of_the_highest_filled_state_percent": {"Cl 3p": 100}, "shares_of_the_lowest_empty_state_percent": {"Cl 3p": 87, "the rest": 13}}, "structure": {"cell": {"a": 6.715, "b": 3.842, "c": 11.444, "beta": 98.04}, "sites": [["Li", "2a", 0, 0, 0], ["Cl", "2a", 0.2439, 0, 0.55], ["Cl", "2a", 0.4141, 0, 0.709], ["Cl", "2a", 0.44, 0, 0.3407], ["Cl", "2a", 0.5356, 0, 0.1779], ["Cl", "2a", 0.6567, 0, 0.9454]], "relaxed_in": "r²SCAN+rVV10", "starting_structure": "a calculated one from the Alexandria database"}, "ground_state": {"method": "r²SCAN+rVV10", "program": "our DFT code", "energy_above_hull_meV_per_atom": 41, "magnetic_order": "none"}, "notes_on_the_results": {"notes": ["The remaining notes are on the crystal's structure and ground state.", "The crystal's relaxation moved far from the starting structure."]}, "run_times": {"this_property": ["Our DFT code, r²SCAN+rVV10 single point with density of states (6 atoms, 192 k-points, 1,445-point k-mesh for the density of states): 23 s on 16 vCPUs (Intel Xeon)."]}}